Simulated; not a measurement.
{"property": "capture of carriers at a defect's level", "host": "crystalline InGaZnO₄, with Ga and Zn ordered in rows", "formula": "InGaZnO4", "space_group": "P2/m", "defect": "Mg on a site of Zn next to an interstitial O", "symbol": "Mg_Zn–O_i", "level": "(+1/0)", "series": ["Capture at the levels of Mg_Zn–O_i in crystalline InGaZnO₄, with Ga and Zn ordered in rows", "Capture at the (+1/0) level of Mg_Zn in crystalline InGaZnO₄, with Ga and Zn ordered in rows, alone and with a neighbouring defect", "Capture at the (+1/0) level of O_i in crystalline InGaZnO₄, with Ga and Zn ordered in rows, alone and with a neighbouring defect"], "method": "Every value is calculated by DFT, and not measured, in our plane-wave PAW DFT code. Each is under its method's name: the screened hybrid HSE06; DD-r²SCAN, which is r²SCAN with a share of 1/ε∞ = 0.247 of unscreened exact exchange; the middle-range hybrid HISS; or plain r²SCAN, whose gap is too narrow. The cell has 168 sites, on r²SCAN's lattice, with one mean-value k-point and smooth cutoffs centred on 510 eV (HSE06 and HISS) and 540 eV (DD-r²SCAN and r²SCAN). Each charge's start came from a search of many sites, shapes and spins in r²SCAN and HSE06, on an earlier build. HSE06 relaxed those starts. To find two states that a downhill path joins, one charge's structure is then given the other charge and relaxed. Each method relaxed both states at those spins, and followed each along the line through the minima, with closed shells kept unpolarised. Lower electronic states were searched for at both minima's structures, and not at the other points. The points take a looser SCF tolerance than the default, which moved a test's energy by under 0.2 meV. Where the carrier leaves its orbital on the defect, the difference of the two curves is extended as a straight line. Levels have Kumagai and Oba's correction (Phys. Rev. B 89, 195205), and count from that method's own band edges. The ions beyond the cell are added, as a second vibration that a point charge displaces, to the relaxation energies, Huang–Rhys factors, light, barriers and cross-sections. Cross-sections follow Alkauskas, Yan and Van de Walle (Phys. Rev. B 90, 075202), on each method's anharmonic curves. All take HSE06's electron–phonon coupling with the bands within 26 meV of the edge, uncorrected for the cell's charge, and a point charge's Sommerfeld factor at HSE06's harmonic mean mass. That analysis is by our own code. There is no spin–orbit coupling, dispersion term, vibrational entropy or narrowing of the gap by vibrations.", "lab_check": {"result": "This kind missed most of the marks that were set before it was compared with measurements. Only its levels passed. The figures are HSE06's, mostly for Si, Ge and GaN, and no gate oxide or silicon nitride was checked.", "levels": "Passed in HSE06 and DD-r²SCAN, and missed in the other two. 55 of 57 were found, and missed by 0.13 eV on average (10% of the gap), and by up to 0.67. DD-r²SCAN's missed by 0.13, HISS's by 0.18 and r²SCAN's by 0.28. Differences within a host missed by 0.14 eV, which is 90% of their mean size, though those over 0.2 eV had the right sign in 93% of pairs. The only three in oxides (Ga₂O₃ and ZnO) were all about 0.4 eV too shallow (34 to 71% of their depth). HSE06's gaps of GaN and AlN are 8% too narrow, and the other hybrids' 5 to 16% too wide. Oxides' gaps may be further off.", "relaxation_energies": "Missed. 20 were too large by 0.17 eV on average (53% of the measured mean), as an offset and not a factor, and the other hybrids' were larger still. In GaN about 0.07 eV of that comes from how the measured ones are defined. Changes within a host were good to 28%, and those over 0.1 eV had the right sign in 96% of pairs. Ten phonon energies were 37% too low, largely as they leave out the ions beyond the cell.", "light": "Missed. All 16 energies were too low, by 0.45 eV on average (17%; DD-r²SCAN's missed by 12% and HISS's by 11%) and by up to 1.3 in ZnO, though changes over 0.2 eV within a host all had the right sign. Ten widths in GaN were within 11% on average, but their order was unreliable.", "cross_sections": "Missed badly. 30 of 44 got a value. The 16 that release under three times their relaxation energy were off by a median factor of 10, and by up to 10⁵. The other 14 were off by a median factor of about 6,000, and by up to 10¹⁰ or more, nearly all too low, as were all 7 at attractive centres.", "barriers": "Missed. The cross-sections' own had a value for only 11, which missed by 0.02 eV on average, or as much as their size. Of the 16 classical barriers on the curves, 8 were under 0.1 eV, and the rest were 0.12 to 2.3 eV. So a high barrier or a small cross-section here doesn't show that the real capture is slow."}, "known_error": "A random sample, of 69 levels of 25 defects, was repeated in HSE06 in a cell about twice as large, at one k-point. In gaps over 2 eV the levels moved by 0.3% of the gap on average, the relaxation energies by 1.5% of their mean and the barriers by 5% of theirs. In narrower gaps those were 1.3%, 7% and 27%, the last mostly in a few cases. Cross-sections typically moved under twofold, but at worst by over 10⁵ (in Ge). By the later, fuller set of those repeats, about one in nine distances between the minima, and one in seven Huang–Rhys factors, moved by 10% or more. Searching 26 crossings in all coordinates changed their barriers by about 20% of their mean, and lowered 5 by over 0.1 eV. In a small cell, VASP's HSE06 repeated 172 sums of the two relaxation energies to 0.3% of their mean in the wider gaps, and to 0.5% in the narrower. In one more it ended in another electronic state, and was 55% higher. A barrier that rests on an extended curve is rough. Searching 61 defects again, with three times the random moves, found a lower state at 7 of their 183 stable charges (4%).", "definitions": "Q is the mass-weighted distance along the straight line from the higher charge's minimum (x = 0) to the lower's (x = 1). A charge's relaxation energy is its energy at the other's structure above its own minimum. Its phonon energy is from the cell's curvature along Q about that minimum, and its Huang–Rhys factor counts the phonons in its relaxation. A barrier on the curves is the least classical energy at which the two states meet, with the carrier at its band's edge. Tunnelling or a crossing off the line can make a real activation energy far lower, and a repulsive centre's field adds to it. Marcus's is (released − λ)²/4λ, for the mean relaxation energy λ, where the two are within twofold. A capture is inverted if it releases more than the final charge's relaxation energy. Light's energies are vertical ones, between the level and that band's edge. They're given where they lie in the gap and both charges keep the carrier on the defect, and don't show that it glows. A width is at half height, for a Gaussian. It takes one vibration along the line for all those in the cell, and so is narrower than they would give wherever soft and stiff ones both take part. A cross-section is for direct capture by many phonons alone, into one final structure, and is the coefficient over √(3kT/m), with the density-of-states mass. It leaves out capture through excited or hydrogen-like states, other vibrations, Auger capture and light, so a real one can be far larger. The carrier is taken to be in its band, though many oxides trap holes by themselves. A host's atom between the sites, with an empty site beside it, has sometimes just swung aside by about 1 Å, with its bonds whole. A small v is a vacancy.", "notes_with_values_in_HSE06_unless_they_name_another_method": ["Some of these results are doubtful; see the notes after them."], "band_gap_eV": {"HSE06": 3.02, "DD-r²SCAN": 4.08, "HISS": 4.04, "r²SCAN": 1.79}, "level_above_valence_band_eV": {"HSE06": 0.85, "DD-r²SCAN": 1.39, "HISS": 1.3, "r²SCAN": 0.0}, "distance_between_the_minima_u½Å": {"HSE06": 3.42, "DD-r²SCAN": 3.47, "HISS": 3.62, "r²SCAN": 3.14}, "longest_move_of_an_atom_Å": {"HSE06": 0.37, "DD-r²SCAN": 0.37, "HISS": 0.39, "r²SCAN": 0.2}, "part_of_each_relaxation_energy_from_ions_beyond_the_cell_eV": 0.26, "states": [{"charge": 1, "net_spin_μB": 1, "structure_in_HSE06": "One Mg lies 0.37 Å from a 5-fold site of Zn, with 6 O at 1.97 to 2.13 Å. One O lies 0.74 Å from a 4-fold site of O, with 1 O at 1.31 Å, 1 Mg at 2.12 Å and 1 In at 2.23 Å. Those two atoms are 2.12 Å apart. Of the host's other atoms, these have drawn apart: In–O from 2.17 to 3.11 Å.", "relaxation_is_a_rough_one_from_an_extended_curve_in": "HSE06 and r²SCAN", "relaxation_energy_eV": {"HSE06": 1.27, "DD-r²SCAN": 1.33, "HISS": 1.47, "r²SCAN": 1.04}, "phonon_energy_meV": {"HSE06": 25, "DD-r²SCAN": 25, "HISS": 26, "r²SCAN": 24}, "Huang_Rhys_factor": {"HSE06": 44.0, "DD-r²SCAN": 46.0, "HISS": 50.0, "r²SCAN": 36.0}}, {"charge": 0, "net_spin_μB": 0, "structure_in_HSE06": "One Mg lies on a 5-fold site of Zn, with 6 O at 1.92 to 2.32 Å. One O lies 0.84 Å from a 4-fold site of O, with 1 O at 1.43 Å, 1 Mg at 1.92 Å and 1 In at 2.09 Å. Those two atoms are 1.92 Å apart. Of the host's other atoms, these have drawn apart: In–O from 2.17 to 2.97 Å.", "relaxation_energy_eV": {"HSE06": 1.72, "DD-r²SCAN": 1.81, "HISS": 1.92, "r²SCAN": 1.26}, "phonon_energy_meV": {"HSE06": 48, "DD-r²SCAN": 49, "HISS": 50, "r²SCAN": 31}, "Huang_Rhys_factor": {"HSE06": 34.0, "DD-r²SCAN": 36.0, "HISS": 37.0, "r²SCAN": 36.0}}], "electron_capture": {"reaction": "Mg_Zn–O_i(+1) + e⁻ → Mg_Zn–O_i(0)", "centre": "attractive", "energy_released_eV": {"HSE06": 2.16, "DD-r²SCAN": 2.7, "HISS": 2.74, "r²SCAN": 1.79}, "barrier_on_the_curves_eV": {"DD-r²SCAN": "not found, as the level stops moving", "HISS": "not found, as the level stops moving", "r²SCAN": 0.05}, "Marcus's_barrier_eV": {"HSE06": 0.08, "DD-r²SCAN": 0.2, "HISS": 0.16, "r²SCAN": 0.09}, "emitted_light_eV": {"HSE06": 0.45, "DD-r²SCAN": 0.89, "HISS": 0.82, "r²SCAN": 0.54}, "its_width_at_0_K_eV": {"DD-r²SCAN": 0.41, "HISS": 0.39}, "absorbed_light_that_frees_the_carrier_eV": {"DD-r²SCAN": 4.02}, "doubts_on_the_cross_section": "In HSE06 the curves cross close to the minimum at which the coupling was taken, where a coupling that is linear in the move vanishes, so the cross-section may be off tenfold or more, mostly by being too small. An attractive centre often captures much faster through its hydrogen-like states.", "direct_multiphonon_cross_section_at_300_K_cm²": {"HSE06": 8.2e-17}, "in_HSE06": {"coupling_eV_per_u½Å": 0.02, "coupling_taken_at": "Mg_Zn–O_i(+1)", "Sommerfeld_factor_at_300_K": 6.9, "coefficient_at_300_K_cm³_per_s": 1.9e-09, "cross_section_cm²": {"150 K": 8.1e-17, "450 K": 9.7e-17}, "its_activation_energy_near_300_K_eV": 0.01}}, "hole_capture": {"reaction": "Mg_Zn–O_i(0) + h⁺ → Mg_Zn–O_i(+1)", "centre": "neutral", "energy_released_eV": {"HSE06": 0.85, "DD-r²SCAN": 1.39, "HISS": 1.3, "r²SCAN": 0.0}, "barrier_rests_on_an_extended_curve_in": "HSE06, DD-r²SCAN and r²SCAN", "barrier_on_the_curves_eV": {"HSE06": 0.05, "DD-r²SCAN": 0.0, "HISS": 0.01}, "Marcus's_barrier_eV": {"HSE06": 0.07, "DD-r²SCAN": 0.01, "HISS": 0.02, "r²SCAN": 0.29}, "emitted_light_eV": {"DD-r²SCAN": 0.06}, "absorbed_light_that_frees_the_carrier_eV": {"HSE06": 2.57, "DD-r²SCAN": 3.19, "HISS": 3.22, "r²SCAN": 1.26}, "direct_multiphonon_cross_section_at_300_K_cm²": {"HSE06": 5.2e-16, "DD-r²SCAN": 2.5e-15, "HISS": 2.2e-15}, "its_range_among_the_hybrids_in_decades": 0.7, "in_HSE06": {"coupling_eV_per_u½Å": 0.0078, "coupling_taken_at": "Mg_Zn–O_i(+1)", "Sommerfeld_factor_at_300_K": 1.0, "coefficient_at_300_K_cm³_per_s": 4.2e-09, "cross_section_cm²": {"150 K": 5.5e-16, "450 K": 5.2e-16}, "its_activation_energy_near_300_K_eV": 0.0}}, "agreement_between_methods": {"the_level_lies": {"in the gap's lower half": "HSE06, DD-r²SCAN and HISS", "outside the gap": "r²SCAN"}, "the_lower_barrier_on_the_curves_is": {"the hole's": "HSE06", "the electron's": "r²SCAN"}, "the_electron's_capture_is": {"inverted": "HSE06, DD-r²SCAN, HISS and r²SCAN"}, "the_hole's_capture_is": {"not inverted": "HSE06, HISS and r²SCAN", "inverted": "DD-r²SCAN"}, "range_of_λ_among_the_hybrids_as_percent_of_its_mean": 13}, "atoms_in_HSE06": {"orbital_that_takes_the_carrier": "By Löwdin's projections at x = 0.5 and one k-point, which can make like atoms differ, it has 45% on O1 (mostly p) and 37% on O2 (mostly p), and 1% on the half of the atoms that is furthest from the defect.", "bonds_and_near_distances_that_change_most_Å_from_+1_to_0": ["In2–O2 2.596 → 2.118", "O1–Mg1 2.125 → 1.919", "Mg1–O2 2.128 → 2.316", "In1–O1 2.231 → 2.087", "O1–O2 1.314 → 1.429", "Ga1–O4 2.137 → 2.027"], "columns": "atom | place at x = 0, in Å from the defect's middle | move to x = 1, in Å | moments at x = 0 and 1, in μB | Bader charges likewise", "nearest_atoms": ["Mg1 | 0.20 -0.27 1.01 | 0.01 0.05 -0.10 | 0.01 0.00 | 1.75 1.75", "O1 | -0.20 0.27 -1.01 | 0.27 0.16 0.12 | 0.45 0.00 | -0.43 -0.75", "O2 | 0.45 -0.88 -1.01 | -0.24 -0.07 -0.27 | 0.44 0.00 | -0.44 -0.74", "O3 | 1.95 -1.16 1.08 | -0.01 0.00 -0.03 | 0.02 0.00 | -1.40 -1.41", "O4 | 0.30 1.70 1.08 | -0.02 0.10 0.09 | 0.03 0.00 | -1.40 -1.39", "O5 | -1.51 -1.25 0.94 | 0.00 0.00 0.00 | 0.00 0.00 | -1.41 -1.41", "O6 | 0.30 -0.21 3.01 | 0.00 0.01 -0.04 | 0.00 0.00 | -1.41 -1.40", "In1 | 0.22 1.81 -2.56 | 0.00 -0.03 0.09 | 0.01 0.00 | 1.98 1.98", "In2 | -1.58 -1.29 -2.58 | 0.08 0.00 0.09 | 0.01 0.00 | 1.97 1.99", "O7 | -1.43 2.63 -1.41 | -0.04 0.04 0.01 | 0.00 0.00 | -1.30 -1.31", "O8 | -1.42 0.66 -3.47 | 0.01 0.00 0.01 | 0.01 0.00 | -1.32 -1.33", "Ga1 | 0.28 1.71 3.22 | 0.00 0.02 -0.02 | 0.00 0.00 | 1.99 1.99"]}, "curves_in_HSE06": {"columns": "x | Q in u½Å | the cell's energy in eV above its own minimum, of Mg_Zn–O_i(+1) | of Mg_Zn–O_i(0). Brackets mark a point that the curve leaves out, as one charge's electrons are changing their state there or before it, and a dash one that wasn't obtained.", "points": ["-1.24 | -4.23 | 2.578 | (4.051)", "-0.95 | -3.25 | 1.411 | 2.970", "-0.68 | -2.34 | 0.645 | 2.299", "-0.43 | -1.48 | 0.221 | 1.920", "0.00 | 0.00 | 0.000 | 1.456", "0.25 | 0.86 | 0.048 | 1.075", "0.50 | 1.71 | 0.195 | 0.600", "0.75 | 2.57 | 0.483 | 0.179", "1.00 | 3.42 | (0.894) | 0.000", "1.23 | 4.21 | (1.184) | 0.190", "1.40 | 4.80 | – | 0.619", "1.59 | 5.45 | – | 1.420", "1.78 | 6.09 | – | 2.627"]}, "host_crystal": {"primitive_cell_Å": ["6.6346 0.0248 0.0275", "-1.6479 2.8543 0.0000", "1.6985 0.9806 8.6074"], "supercell_matrix": [[-2, -3, 1], [0, 3, -1], [-1, -3, -1]], "nearest_image_Å": 13.2, "means_over_directions_in_r²SCAN": {"optical_permittivity": 4.05, "static_permittivity": 11.9, "mean_longitudinal_optical_phonon_meV": 70}, "masses_of_one_band_and_valley_in_HSE06": {"electron": {"density_of_states": 0.25, "harmonic_mean": 0.25}, "hole": {"density_of_states": 2.1, "harmonic_mean": 1.7}}}, "notes_on_the_results": {"notes_with_values_in_HSE06_unless_they_name_another_method": ["This Mg_Zn–O_i(0) lies 0.04 eV above the lowest that was found at that charge. The level between the two charges' lowest states is at 0.82 eV from the valence band's edge.", "In the search for starts this pair at 0 lay above its separated parts at every Fermi level, so there it isn't bound, and would last only while they can't move.", "In DD-r²SCAN and HISS the level stops moving along the line before it reaches the conduction band. An excited state, which an extended curve may follow, or other motions could still take it there, so this doesn't show that electrons are captured slowly.", "In DD-r²SCAN the carrier changes its orbital on the defect between the minima. The curves keep to one orbital, so barriers beyond that change are less sure.", "In r²SCAN an atom ended over 0.25 Å from its start, so the values are for another structure than HSE06's.", "In r²SCAN the level lies outside the gap, so one of the two charges would give up its carrier to a band."]}, "run_times": ["HSE06 relaxation and search for lower electronic states in our DFT code, 3 runs (169 atoms): 23 to 36 s each on one H100.", "HSE06 in our DFT code: both charges' relaxations, the points of both curves, and the searches for lower electronic states (169 atoms): 223 s on one H100.", "HSE06 relaxation of the perfect supercell, and band edges in the primitive cell, in our DFT code (168 atoms): 20 s on one H200.", "HSE06 electron–phonon couplings with the band edges in our DFT code (169 atoms): 180 s on one H100.", "DD-r²SCAN in our DFT code: both charges' relaxations, the points of both curves, and the searches for lower electronic states (169 atoms): 360 s on one H100.", "DD-r²SCAN relaxation of the perfect supercell, and band edges in the primitive cell, in our DFT code (168 atoms): 27 s on one H200.", "HISS in our DFT code: both charges' relaxations, the points of both curves, and the searches for lower electronic states (169 atoms): 307 s on one H100.", "HISS relaxation of the perfect supercell, and band edges in the primitive cell, in our DFT code (168 atoms): 41 s on one H200.", "r²SCAN in our DFT code: both charges' relaxations, the points of both curves, and the searches for lower electronic states (169 atoms): 1,008 s on 32 vCPUs (Intel Xeon 6975P-C).", "r²SCAN relaxation of the perfect supercell, and band edges in the primitive cell, in our DFT code (168 atoms): 18 s on 32 vCPUs (AMD EPYC)."]}